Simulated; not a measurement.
{"formula": "CeZnGeO", "space_group": "P4/nmm", "property": "plasma frequency and Fermi velocity", "method": {"name": "r²SCAN", "program": "The DFT code and BoltzTraP2 26.3.1", "known_error": "In our tests on 28 metals, its plasma frequencies missed the measured ones by 13% in the median and were mostly too high, most of all in the magnets Fe and FeSn, at 1.7 and 2.6 times the measured."}, "notes": ["BoltzTraP2 interpolated the bands from 936 irreducible k-points. The sums over the Fermi surface are at 300 K, without spin–orbit coupling. The plasma frequency is Drude's, unscreened. All electrons are taken to have one mean free path λ, which isn't calculated. Correlations that make electrons heavier are left out.", "These are the figures of the magnetic order that is given, and can change much with that order.", "Where Ce's 4f states lie at the Fermi level, their correlation can make the real velocity and plasma frequency far lower.", "The remaining notes are on the crystal's structure and ground state.", "r²SCAN leaves the 4f electron of trivalent Ce at the Fermi level, which can make an insulator a metal. A partly filled 4f shell has several states in r²SCAN, and a calculation can end in one that is up to 0.1 eV per atom above the lowest.", "r²SCAN can give a metal moments that are too large, or that the real one lacks, and can choose the wrong order."], "caution": "The crystal's structure or ground state is in some doubt; see the notes after the results.", "structure": {"origin_choice": 2, "cell": {"a": 3.985, "c": 8.784}, "sites": [["Ce", "2c", 0.25, 0.25, 0.3608], ["Zn", "2a", 0.75, 0.25, 0], ["Ge", "2c", 0.25, 0.25, 0.8194], ["O", "2b", 0.75, 0.25, 0.5]], "relaxed_in": "r²SCAN", "starting_structure": "a calculated one from the Alexandria database"}, "values": {"plasma_frequency_eV": 1.19, "rms_fermi_velocity_1e5_m_per_s": 1.64, "resistivity_times_mean_free_path_1e-16_ohm_m2": 101, "lowest_plasma_frequency_eV": 0.38, "highest_plasma_frequency_eV": 1.44, "resistivity_times_mean_free_path_along_best_axis_1e-16_ohm_m2": 72.6, "resistivity_times_mean_free_path_along_worst_axis_1e-16_ohm_m2": 433}, "ground_state": {"method": "r²SCAN", "program": "dft", "energy_above_hull_meV_per_atom": 0, "magnetic_order": "antiferromagnetic"}, "notes_on_the_results": {"notes": ["The plasma frequency is 1.44 eV in the ab plane and 0.38 along c, with a root mean square of 1.19. On their own k-mesh, these sums have 0.35 states per eV and atom at the Fermi level.", "The resistivity times λ is 72.6 × 10⁻¹⁶ Ω m² in the ab plane and 433 along c, with a harmonic mean of 101.", "The remaining notes are on the crystal's structure and ground state.", "One compound that might be among its lowest competing phases, Ce₁₆O₂₇ (from the Materials Project, space group P1, with 86 atoms in its primitive cell), went uncalculated, so the energy above the hull may be too low."]}, "run_times": {"this_property": ["r²SCAN single point with band energies, 7 runs (8 atoms, 648 k-points, spin-polarised): from 24 s (bands at 147 k-points) to 97 s (bands at 936 k-points) on 16 vCPUs (Intel Xeon), summing to 5.3 min.", "BoltzTraP2, band interpolation and Boltzmann transport, 4 runs (8 atoms, 14 bands): from 4 s (65 irreducible k-points) to 11 s (936 irreducible k-points) on 4 vCPUs (AMD EPYC), summing to 25 s.", "Together these used 86 vCPU-minutes."]}}